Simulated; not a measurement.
{"formula": "GaAs", "space_group": "F-43m", "property": "sound speeds, the Debye temperature, and rough estimates of the thermal conductivity", "method": {"name": "Christoffel's equation for sound, starting from the crystal as relaxed in revTPSS", "program": "VASP 6.6.1", "run_in": "revTPSS", "by_quantity": ["Debye temperature, longitudinal speed of sound, transverse speed of sound: revTPSS, from the elastic constants"], "in_general": "The elastic constants, from strained cells in the ground state's own method, give the speeds and the Debye temperature. Cahill's model gives the conductivity of a glass, and Slack's formula a rough one for the crystal, with no scattering calculated and the anharmonicity guessed from Poisson's ratio. In our test on 51 measured crystals, with r²SCAN's elastic constants, Slack's was typically off by a factor of 2.6, either way. The ground state's own program gives the stresses. Our own scripts fit the elastic constants to them, and apply the published formulas."}, "structure": {"cell": {"a": 5.675}, "sites": [["Ga", "4a", 0, 0, 0], ["As", "4c", 0.25, 0.25, 0.25]], "relaxed_in": "revTPSS", "starting_structure": "a measured one from the Crystallography Open Database"}, "values": {"longitudinal_sound_speed_of_a_polycrystal_in_km/s": 4.84, "shear_sound_speed_of_a_polycrystal_in_km/s": 2.84, "Debye_mean_of_the_sound_speeds_in_km/s": 3.12, "highest_sound_speed_in_any_direction_in_km/s": 5.14, "lowest_sound_speed_in_any_direction_in_km/s": 2.37, "acoustic_impedance_of_a_polycrystal_in_MRayl": 25.5, "Debye_temperature_from_the_elastic_constants_in_K": 328, "least_lattice_thermal_conductivity_at_300_K_by_Cahill's_model_in_W/(m_K)": 0.67, "lattice_thermal_conductivity_at_300_K_by_Slack's_formula_in_W/(m_K)": 23.4}, "notes_on_the_results": {"notes": ["Sound, from the elastic constants by VASP's revTPSS: in a polycrystal 4.84 km/s lengthwise and 2.84 in shear, from a bulk modulus of 66.9 GPa, a shear modulus of 42.3 GPa and a density of 5.26 g/cm³. Its acoustic impedance is 25.5 MRayl.", "The three waves' speeds in km/s are 4.49, 3.20 and 3.20 along a. Over all directions they range from 2.37 to 5.14.", "Debye temperature: 328 K, from a mean speed of 3.12 km/s, which is over the single crystal's directions and weights the slowest waves most.", "Cahill's model gives 0.67 W/(m K) at 300 K for the conductivity that its lattice would have as a glass, which is roughly the least that it could have.", "Slack's formula gives 23 W/(m K) at 300 K, for 2 atoms in the primitive cell and a Grüneisen parameter of 1.45, which is only guessed from Poisson's ratio, 0.24. No scattering of phonons was calculated."]}, "run_times": {"this_calculation": ["The learned potential PET-OMat, finite-difference Hessian to precondition DFT's relaxation, 2 runs (2 atoms): 9 s each on 4 vCPUs (AMD EPYC).", "VASP, revTPSS relaxation in a fixed cell for the elastic constants, 2 runs (2 atoms, 10×10×10 k-mesh, 3 steps): 78 s to 1.9 min each on 16 vCPUs.", "Together these used 52 vCPU-minutes."]}}